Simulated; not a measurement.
{"formula": "Cr2SnV3(PO4)6", "space_group": "P1", "property": "magnetic ground state among collinear orders", "method": {"name": "r²SCAN+U (U = 1 eV on Cr and 1 eV on V)", "program": "dft", "known_error": "On oxides and halides with a U in our tests, it told rightly whether a magnet has a net moment or is an antiferromagnet in 158 of 184, missed measured ordered moments by 0.3 μB on average, and gave an order to 10 of 11 that really have none. Its competing phases and elements may have used any of our builds. Put on one zero, their energies agreed within 0.13 meV per atom in nine of ten, but about one magnetic run in fifty ended in another state."}, "notes": ["The moments are spins alone, and a site's is that within a sphere whose radius is about 0.4 of its atom's shortest bond.", "A label such as Cr2 counts that element's sites, in the structure's order.", "The values with spin–orbit coupling rest on a further run, with no atom moved and the spins started along c. All the others leave it out.", "The polarisation is averaged over about 0.1 eV.", "With a U, an order of the d orbitals can distort a crystal far more than it really does."], "caution": "Some of these results are doubtful; see the notes after them.", "structure": {"cell": {"a": 8.409, "b": 8.421, "c": 8.592, "alpha": 118.98, "beta": 91.31, "gamma": 118.79}, "sites": [["Cr", "1a", 0, 0, 0], ["Cr", "1a", 0.497, 0.0078, 0.5054], ["Sn", "1a", 0.8538, 0.2936, 0.1485], ["V", "1a", 0.1395, 0.7228, 0.8629], ["V", "1a", 0.3503, 0.291, 0.6468], ["V", "1a", 0.6432, 0.7251, 0.3622], ["P", "1a", 0.045, 0.8069, 0.2558], ["P", "1a", 0.2536, 0.5229, 0.4702], ["P", "1a", 0.4487, 0.2133, 0.9572], ["P", "1a", 0.5402, 0.7972, 0.0478], ["P", "1a", 0.7421, 0.4946, 0.5448], ["P", "1a", 0.9522, 0.2142, 0.7536], ["O", "1a", 0.0068, 0.5834, 0.1853], ["O", "1a", 0.058, 0.8468, 0.0974], ["O", "1a", 0.0963, 0.3396, 0.2704], ["O", "1a", 0.1032, 0.1804, 0.6834], ["O", "1a", 0.185, 0.6342, 0.6194], ["O", "1a", 0.245, 0.9742, 0.414], ["O", "1a", 0.2488, 0.0372, 0.9386], ["O", "1a", 0.3223, 0.4049, 0.5089], ["O", "1a", 0.3894, 0.8363, 0.0128], ["O", "1a", 0.4119, 0.7042, 0.4494], ["O", "1a", 0.4344, 0.175, 0.7591], ["O", "1a", 0.4993, 0.5795, 0.8951], ["O", "1a", 0.4998, 0.4341, 0.1148], ["O", "1a", 0.5578, 0.8391, 0.2479], ["O", "1a", 0.5829, 0.3116, 0.5616], ["O", "1a", 0.6011, 0.1707, 0.9854], ["O", "1a", 0.6769, 0.6096, 0.4981], ["O", "1a", 0.7463, 0.9741, 0.0676], ["O", "1a", 0.7503, 0.0443, 0.5969], ["O", "1a", 0.8059, 0.3725, 0.3919], ["O", "1a", 0.89, 0.8308, 0.3254], ["O", "1a", 0.9017, 0.6719, 0.7383], ["O", "1a", 0.9383, 0.1687, 0.9126], ["O", "1a", 0.9971, 0.439, 0.8283]], "relaxed_in": "r²SCAN+U (U = 1 eV on Cr and 1 eV on V)", "starting_structure": "a calculated one from the Materials Project"}, "values": {"magnetic_order": "ferrimagnetic", "kind_of_order_is_decided_in_this_method": false, "net_moment_μB_per_formula_unit": 9.0, "magnetisation_T": 0.24, "site_moments_μB": {"Cr2": 2.83, "Cr1": 3.08, "V2": 1.48, "V1": -1.5, "V3": 1.5}, "spin_polarisation_at_fermi_level_percent": 100, "whole_band_gap_of_the_insulating_spin_eV": 1.77, "with_spin_orbit": {"sizes_of_spin_moments_μB": {"Cr": {"from": 2.83, "to": 3.08}, "V": 1.49}, "net_spin_moment_μB_per_formula_unit": 9.0}, "without_it_on_the_same_k_points": {"sizes_of_spin_moments_μB": {"Cr": {"from": 2.83, "to": 3.08}, "V": 1.49}, "net_spin_moment_μB_per_formula_unit": 9.0}, "list_of_orders": [{"order": "the ground state's order (spins opposed in all of the Cr1–V1 pairs at 2.92 Å, all of the V1–V2 pairs at 4.43 Å, none of the Cr1–V2 pairs at 4.96 Å, none of the Cr1–V3 pairs at 4.97 Å and all of the Cr2–V1 pairs at 4.98 Å)", "energy_meV_per_magnetic_atom": -4.4}, {"order": "spins opposed in all of the Cr1–V1 pairs at 2.92 Å, all of the V1–V2 pairs at 4.43 Å, half of the Cr1–V2 pairs at 4.96 Å, half of the Cr1–V3 pairs at 4.97 Å and 2/3 of the Cr2–V1 pairs at 4.98 Å", "energy_meV_per_magnetic_atom": -4.0}, {"order": "spins opposed in all of the Cr1–V1 pairs at 2.92 Å, all of the V1–V2 pairs at 4.43 Å, half of the Cr1–V2 pairs at 4.96 Å, half of the Cr1–V3 pairs at 4.97 Å and 1/3 of the Cr2–V1 pairs at 4.98 Å", "energy_meV_per_magnetic_atom": -3.7}, {"order": "parallel spins", "energy_meV_per_magnetic_atom": 0}, {"order": "Cr opposed to V (spins opposed in all of the Cr1–V1 pairs at 2.92 Å, none of the V1–V2 pairs at 4.43 Å, all of the Cr1–V2 pairs at 4.96 Å, all of the Cr1–V3 pairs at 4.97 Å and all of the Cr2–V1 pairs at 4.98 Å)", "energy_meV_per_magnetic_atom": 1.4}]}, "ground_state": {"method": "r²SCAN+U", "program": "dft", "energy_above_hull_meV_per_atom": 67}, "notes_on_the_results": {"notes": ["By their coarse meshes of k-points, the list's energies can be several meV off.", "The crystal's relaxation began in space group R3 with 36 atoms in the primitive cell, and didn't keep that symmetry.", "The magnetic order is undecided, since the lowest states are too close to rank with confidence. One of them has opposed spins and no net moment, and the values are for another. Spins are opposed in all of the Cr1–V1 pairs at 2.87 Å and in none of the Cr2–V3 pairs at 2.96 Å.", "No state is clearly lower than this one, of those found from 43 collinear starts. The list's distances and energies, per Cr or V atom, are from rougher runs with fewer k-points, on the structure relaxed from parallel spins. With the two compared states relaxed and with the full k-points, this state lies 6.5 meV per Cr or V atom below parallel spins. The list leaves out further states, from −3.5 up.", "The electrons with a U may settle in several states, and this is the lowest that a search found in this cell. The orbitals with a U have less symmetry than the starting structure, and the atoms were free to follow. A run that starts from free atoms' orbitals, with high parallel spins, ends instead in another metallic state. That lies 23 meV per atom above the lowest state that a search of the orbitals finds, with both on a starting guess that a learned potential had relaxed and DFT hadn't.", "The ground state's Fermi level lies less than 0.1 eV above a gap of about 0.5 eV, with 1 electron between them for every 36 atoms, and less than 0.1 eV below a gap of about 0.6 eV, with 1 hole between them for every 36 atoms. It is a half-metal, with its gap in the minority spin.", "The crystal comes out as a metal with its U, which suits insulators: a U favours moments, and an order of charges or orbitals that would open a gap can be missed."]}}